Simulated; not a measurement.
{"formula": "CrHfN2", "space_group": "I4_1/amd", "property": "electric field gradients and quadrupole couplings", "method": {"name": "r²SCAN", "program": "dft", "known_error": "In our tests on 74 crystals, none a known magnet or with a U, 83 quadrupole couplings lay typically 10% from the measured ones, but small ones can be far off, and in four salts with nearly degenerate d orbitals Fe's Mössbauer splittings were mostly 1.6 to 3 times too large."}, "notes": ["The gradients are for atoms at rest. Vzz is the tensor's principal value of largest size. A coupling is the size of eQVzz/h, for the isotope's tabulated quadrupole moment Q (Stone, IAEA, INDC(NDS)-0833, 2021).", "Spin–orbit coupling is left out, which can move the gradients at and beside Hf. In our tests it moved some heavy elements' by next to nothing, and Bi's in Bi₂Se₃ by over half.", "The gradients are those of the magnetic state, whose order, uneven filling of the orbitals or slight distortion can give a site a gradient or an asymmetry that the structure's symmetry forbids. Where it makes a site's atoms differ, the largest is given. An NQR line leaves out the hyperfine field of that order, which would split it.", "The remaining notes are on the crystal's structure and ground state.", "r²SCAN can give a metal moments that are too large, or that the real one lacks, and can choose the wrong order.", "r²SCAN puts the magnetic metals Cr, Fe and Co too low in energy beside many of their compounds, so this crystal's energy above the hull may be too high."], "caution": "Some of these results are doubtful; see the notes after them.", "values": {"sites": {"Cr": {"Vzz_1e21_V_per_m2": null}, "Hf": {"Vzz_1e21_V_per_m2": null}, "N": {"Vzz_1e21_V_per_m2": 2.72, "asymmetry": 0.72, "Vzz_axis": "at right angles to c (towards a neighbouring Cr)", "isotope": "14N", "quadrupole_coupling_size_MHz": 1.34, "highest_NQR_line_MHz": 1.25}}}, "structure": {"origin_choice": 2, "cell": {"a": 4.419, "c": 8.648}, "sites": [["Cr", "4a", 0, 0.75, 0.125], ["Hf", "4b", 0, 0.25, 0.375], ["N", "8e", 0, 0.25, 0.1204]], "relaxed_in": "r²SCAN", "starting_structure": "a calculated one from the Alexandria database"}, "ground_state": {"method": "r²SCAN", "program": "dft", "energy_above_hull_meV_per_atom": 38, "magnetic_order": "ferromagnetic"}, "notes_on_the_results": {"notes": ["In 10²¹ V/m², Vzz comes out as +0.37 (asymmetry 0.00) at Cr and −0.14 (asymmetry 0.00) at Hf. That isn't given as a value, since it changes much with the k-points.", "By Löwdin's projections, N's p orbital along the axis of Vzz holds 1.38 electrons, and the two across it 1.47 each on average. These counts move charge from anions to cations, so they compare only between sites with like neighbours, and to about 0.03 electron. In our tests an imbalance of under 0.2 electron followed the gradient poorly."]}, "run_times": {"this_property": ["r²SCAN single point with electric field gradients, 2 runs (8 atoms, spin-polarised): 27 s (2,304 k-points) and 45 s (4,800 k-points) on 16 vCPUs (AMD EPYC).", "r²SCAN single point (8 atoms, 1,024 k-points, spin-polarised): 56 s on 4 vCPUs (AMD EPYC).", "Together these used 23 vCPU-minutes."]}}